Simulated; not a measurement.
{"formula": "Ba4NiTc2O12", "space_group": "R-3m", "property": "band gap", "method": {"name": "HSE06, without phonons or spin–orbit coupling", "program": "dft", "known_error": "In our tests on 44 magnetic insulators of 3d metals, HSE06 missed the measured gap, mostly an edge of absorption, by 0.7 eV on average, and was usually too wide."}, "notes": ["The least direct gap is taken within one spin.", "HSE06's band edges were sought on its k-mesh, at points where the ground state's bands lie at or near their edges, and where its own levels pointed to a narrower gap. So a place that symmetry doesn't fix is usually taken from those bands, and is only rough.", "Coordinates of k are in the reciprocal axes of the conventional cell.", "The remaining notes are on the crystal's structure and ground state.", "r²SCAN+U can choose the wrong magnetic order, or give one to a crystal that really has none."], "caution": "The crystal's structure or ground state is in some doubt; see the notes after the results.", "values": {"band_gap_eV": 2.34, "gap_type": "indirect, but nearly direct", "valence_top_at": "zone-boundary point k = (0.5, 0, 0.5)", "conduction_bottom_at": "near k = (0, 0.52, 0.17)", "least_direct_gap_eV": 2.35, "least_direct_gap_at": "zone-boundary point k = (0.5, 0, 0.5)", "sizes_of_the_largest_moments_within_atomic_spheres_μB": {"Ni": 1.74}}, "structure": {"cell": {"a": 5.685, "c": 27.618}, "sites": [["Ba", "6c", 0, 0, 0.1291], ["Ba", "6c", 0, 0, 0.2925], ["Ni", "3a", 0, 0, 0], ["Tc", "6c", 0, 0, 0.4196], ["O", "18h", 0.1562, 0.8438, 0.4545], ["O", "18h", 0.1585, 0.8415, 0.623]], "relaxed_in": "r²SCAN+U (U = 2.4 eV on Ni)", "starting_structure": "a guess, made by putting other elements into another crystal's structure, and relaxing or resizing it with learned potentials"}, "ground_state": {"method": "r²SCAN+U", "program": "dft", "energy_above_hull_meV_per_atom": 0, "band_gap_eV": 1.52, "magnetic_order": "ferromagnetic", "kind_of_order_is_decided_in_this_method": false}, "notes_on_the_results": {"notes": ["At their nearest, the two edges' k-points lie 0.15 Å⁻¹ apart.", "Both edges belong to the majority spin.", "The remaining notes are on the crystal's structure and ground state.", "The magnetic order is undecided, since the lowest states are too close to rank with confidence."]}, "run_times": {"this_property": ["HSE06 single point with band energies (19 atoms, 32 k-points, bands at 1 k-point, spin-polarised): 30 s on 16 vCPUs (Intel Xeon)."]}}